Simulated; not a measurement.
{"formula": "Y3Ir4Ge13", "space_group": "Pm-3n", "property": "orbital make-up of the electronic states", "method": {"name": "r²SCAN, with Löwdin's projections of the states", "program": "our DFT code", "known_error": "In our tests on 61 crystals, our DFT code and VASP agreed within 0.05 eV on a centre and 1 point on a share nine times in ten, but another choice of orbitals often changes a share by 10 to 60% of itself, and typically moves a centre by 0.1 eV, or by 0.3 for an early metal's d and 0.7 for a metal's p."}, "notes": ["Our DFT code projects the states on free atoms' orbitals, made orthogonal by Löwdin's method, and our own script averages over energy, so counts and shares are approximate.", "A shell's centre is the mean energy of the middle 80% of its filled states, over all its element's atoms, and its marks are the means around their 10% and 90% points. Its count includes its share of the bonds, so a formally empty shell has one too.", "Energies are from the Fermi level, and states are counted down to −12 eV, or −17 for Y 4d, Ge 4s and Ge 4p. A shell may have gaps between its marks, so its centre is a mean and needn't be a level. Weight in a distant band can pull a mark far out, and the centre too.", "Densities of states are of both spins, and are converged to about 5%, except beside narrow peaks and in dips. Those at the Fermi level are averaged over about 0.1 eV, so beside a steep edge they take in its tail.", "The rest of the states lies in shells that aren't named, such as most elements' outer s, or in no orbital, as between the atoms. Most metals' empty p shells aren't projected on, so their neighbours' counts and shares take in part of that weight.", "The d shell of Y is wide enough to take in part of the neighbours' states, so its weight in the filled states and at the Fermi level can be too high.", "These states are calculated without spin–orbit coupling, which would split Ir 5d."], "values": {"filled_shells": {"Y 4d": {"electrons_per_atom": 2.1, "centre_eV": -3.61, "lower_mark_eV": -9.3, "upper_mark_eV": -0.7}, "Ir 5d": {"electrons_per_atom": 8.0, "centre_eV": -3.75, "lower_mark_eV": -6.2, "upper_mark_eV": -1.7}, "Ge 4s": {"electrons_per_atom": 1.5, "centre_eV": -8.72, "lower_mark_eV": -11.5, "upper_mark_eV": -3.1}, "Ge 4p": {"electrons_per_atom": 2.6, "centre_eV": -3.77, "lower_mark_eV": -8.6, "upper_mark_eV": -0.9}}, "states_at_the_fermi_level_per_eV_per_atom": 0.34, "mean_states_per_eV_per_atom_in_ranges_from_the_fermi_level": {"−1.5 to 0 eV": 0.38, "−0.3 to 0 eV": 0.33, "0 to 0.3 eV": 0.25, "0 to 1.5 eV": 0.3}, "shares_at_the_fermi_level_percent": {"Ge 4p": 55, "Y 4d": 15, "Ir 5d": 14, "Ge 4s": 9, "the rest": 7}, "states_at_the_fermi_level_per_eV_per_atom_of_its_element": {"Y 4d": 0.35, "Ir 5d": 0.24, "Ge 4s": 0.048, "Ge 4p": 0.29}}, "structure": {"cell": {"a": 8.987}, "sites": [["Y", "6c", 0.25, 0, 0.5], ["Ir", "8e", 0.25, 0.25, 0.25], ["Ge", "2a", 0, 0, 0], ["Ge", "24k", 0, 0.1443, 0.3053]], "relaxed_in": "r²SCAN", "starting_structure": "a calculated one from the Materials Project"}, "ground_state": {"method": "r²SCAN", "program": "our DFT code", "energy_above_hull_meV_per_atom": 56, "magnetic_order": "none"}, "notes_on_the_results": {"notes": ["Within 1.5 eV of the Fermi level the density of states, per eV and atom and averaged over about 0.1 eV, is highest (0.71) at the lower end of that range. Within 1.5 eV of the Fermi level it is lowest (0.16) at −0.75 eV."]}, "run_times": {"this_property": ["Our DFT code, r²SCAN single point with density of states (40 atoms, 4×4×4 k-mesh, 8×8×8 k-mesh for the density of states): 2.0 min on 16 vCPUs (AMD EPYC)."]}}